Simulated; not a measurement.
{"material": "Pnma IrSi(011) on Cmcm NbB(111)", "family": "joints between two conductors", "design": {"substrate": "NbB", "film": "IrSi", "fit": 1}, "method": "One abrupt interface between two stoichiometric slabs in vacuum, at 0 K, with the film strained to the substrate. Indices are on the axes of each space group's standard setting. Each crystal was relaxed beforehand in r²SCAN+rVV10 in VASP. The learned potential PET-MAD ranked its faces and endings, and with D3 chose the arrangement, and but for magnetic metals and some other magnets set the film's thinning and inner displacements and each slab's far face, which DFT holds as they are. r²SCAN+rVV10 in our DFT code (PAW, 480 eV, dipole correction) relaxed up to 6 Å on each side of the interface, and the same atoms of each slab alone, for up to three pairs of endings. The values are those of the pair with the highest work of separation less the cost of its two cuts, which is the potential's less what the bare slabs gain in DFT.", "check_against_measurements": {"summary": "The works were compared with published values for 30 pairs. The 6 pairs of solid elements, whose values rest on estimated surface energies, were 0.27 J/m² off (root mean square), but the 24 of a metal on a carbide, nitride or boride, mostly measured as liquid drops and then raised by 28% (the median by which the solid metals' calculated surface energies exceed their liquids' measured surface tensions), were 1.3 J/m² too high on average, and their differences hardly beat predicting none (1.15 against 1.26 J/m²). The work functions of 41 faces, nearly all of elements, were 0.31 eV off, and 0.11 eV too low on average. Works between other compounds, and the distance, are unchecked. About a fifth of the library was added after this comparison: most of its magnets, ordered alloys and semimetals, every crystal of over 24 atoms, and those with Pr, Nd or a noble gas.", "properties": {"work of separation": {"bar": "missed, with an error in a change of 1.18 J/m², against a bar of 0.45 and 1.44 for predicting no change", "least_change_taken_as_resolved": "1.45 J/m²"}, "contact potential": {"bar": "missed, with an error in a change of 0.41 eV, against a bar of 0.30 and 0.82 for predicting no change", "least_change_taken_as_resolved": "0.45 eV"}}}, "warnings": ["Nothing tests how far the two crystals would react in time, or whether this interface could be grown. Other faces, endings or oxygen contents can give very different values."], "substrate": {"formula": "NbB", "space_group": "Cmcm", "lattice_lengths_A": [3.292, 8.725, 3.164], "face": "(111)", "cells_in_the_ending": 1, "outer_planes_before_relaxing": "NbB, NbB at 0.7 Å, NbB at 2.3 Å, NbB at 3.0 Å", "on_the_relaxed_bare_face": "each element's outermost atom lies at a depth of 0.0 Å for B and 0.1 Å for Nb", "bare_work_function_eV": 4.23}, "film": {"formula": "IrSi", "space_group": "Pnma", "lattice_lengths_A": [5.529, 3.248, 6.244], "face": "(011)", "cells_in_the_ending": 1, "outer_planes_before_relaxing": "Si₂, Ir₄ at 0.9 Å, Si₂ at 1.8 Å, Si₂ at 2.9 Å", "on_the_relaxed_bare_face": "each element's outermost atom lies at a depth of 0.0 Å for Si and 0.6 Å for Ir", "note": "The lattice lengths are the unstrained crystal's, and the bare levels the strained film's.", "bare_work_function_eV": 4.85}, "fit": "1 cell of IrSi(011) on 2 of NbB(111), with [100] along [11-2], in 41.2 Å² and 80 atoms; the film is strained by +4.4% and +1.4% in the plane and −2.5% along its normal", "values": {"work_of_separation_J_per_m2": 3.88, "shortest_distance_across_A": 2.08, "contact_potential_eV": 0.63}, "standard_errors": {}, "definitions": {"work_of_separation_J_per_m2": "The energy to part the interface into two relaxed slabs, with the film still strained.", "shortest_distance_across_A": "The shortest distance between an atom of the substrate and one of the film.", "contact_potential_eV": "The film's work function less the substrate's, on the bare faces that join."}, "search": ["the learned potential PET-MAD, with D3's dispersion, relaxed 32 placings, and has a work of separation of 4.28 J/m² for this one", "NbB ends, before relaxing and in one cell of its face, in NbB, NbB at 0.7 Å, NbB at 2.3 Å, NbB at 3.0 Å", "IrSi ends, before relaxing and in one cell of its face, in Si₂, Ir₄ at 0.9 Å, Si₂ at 1.8 Å, Si₂ at 2.9 Å"], "other_endings": [], "bonding": "shortest distance across 2.08 Å (Si–B, the film's atom first); contacts within 1.17 times their covalent radii and 0.7 Å of both atoms' shortest: Si–B 4.9 per nm² at 2.08–2.23 Å, Ir–B 4.9 per nm² at 2.39–2.45 Å, Si–Nb 4.9 per nm² at 2.53–2.56 Å, Ir–Nb 17.0 per nm² at 2.77–3.40 Å", "structure": {"cell_A": [[3.379, 4.509, 0.0], [-5.753, 4.509, 0.0], [0.0, 0.0, 35.84]], "symbols": "B Nb Nb B B Nb Nb B B Nb Nb B B Nb Nb B B Nb Nb B B Nb Nb B B Nb Nb B B Nb Nb B B Nb Nb B B Nb Nb B B Nb Nb B B Nb Nb B Si Si Ir Ir Ir Ir Si Si Si Si Ir Ir Ir Ir Si Si Si Si Ir Ir Ir Ir Si Si Si Si Ir Ir Ir Ir Si Si", "substrate_atoms": 48, "positions_from_the_learned_potential_A": [[1.22, 3.87, 6.53], [-5.63, 4.51, 6.62], [-3.34, 6.33, 7.13], [0.12, 2.56, 7.15], [-2.18, 7.75, 8.62], [1.29, 3.99, 8.84], [0.19, 1.23, 9.25], [-3.28, 6.48, 9.46], [1.37, 2.65, 10.83], [-2.1, 7.91, 11.02], [-3.19, 5.16, 11.48], [0.28, 1.38, 11.67], [-2.01, 6.59, 13.04], [1.46, 2.81, 13.23], [-5.39, 4.58, 13.68], [-3.11, 5.31, 13.88], [-4.2, 6.0, 15.24], [-1.92, 6.76, 15.44], [1.54, 3.99, 15.89], [-5.31, 4.72, 16.08], [-1.84, 5.45, 17.39], [-4.13, 6.15, 17.64], [-0.68, 3.42, 17.97], [1.67, 4.15, 18.27], [-3.35, 3.87, 6.53], [-1.06, 4.51, 6.62], [-2.15, 1.82, 7.13], [-1.07, 7.07, 7.15], [-0.99, 3.25, 8.62], [-3.28, 3.99, 8.84], [-0.99, 5.74, 9.25], [-2.09, 1.97, 9.46], [-3.2, 2.65, 10.83], [-0.91, 3.4, 11.02], [1.37, 5.16, 11.48], [-0.91, 5.89, 11.67], [-0.82, 2.08, 13.04], [-3.1, 2.81, 13.23], [-0.82, 4.58, 13.68], [1.46, 5.31, 13.88], [0.37, 6.01, 15.26], [-0.73, 2.23, 15.45], [-3.01, 4.0, 15.89], [-0.73, 4.76, 16.07], [-0.64, 0.87, 17.44], [0.44, 6.16, 17.72], [-1.83, 7.93, 18.05], [-2.95, 4.09, 18.25], [2.73, 4.34, 29.31], [-3.09, 2.68, 29.3], [0.46, 4.79, 28.69], [-4.11, 4.81, 28.67], [-1.95, 6.78, 28.48], [-0.87, 2.16, 28.48], [1.44, 2.64, 27.96], [-1.81, 4.38, 27.95], [1.63, 5.24, 26.73], [-4.23, 3.52, 26.72], [-0.67, 5.66, 26.0], [0.54, 1.18, 26.0], [-3.16, 7.63, 25.8], [-1.98, 3.12, 25.79], [0.33, 3.57, 25.08], [-2.97, 5.24, 25.07], [0.53, 6.08, 23.99], [-5.32, 4.38, 24.0], [-1.74, 6.53, 23.28], [-0.54, 1.98, 23.31], [1.49, 3.96, 23.03], [-3.05, 3.97, 23.02], [-0.78, 4.4, 22.31], [-4.04, 6.1, 22.35], [-0.58, 6.97, 21.2], [-0.7, 0.75, 21.23], [-2.91, 7.47, 20.53], [-1.64, 2.85, 20.55], [0.39, 4.84, 20.26], [-4.01, 4.78, 20.28], [-1.79, 5.49, 19.45], [0.6, 2.38, 19.86]], "relaxed_positions_A": [[1.22, 3.87, 6.53], [-5.63, 4.51, 6.62], [-3.34, 6.33, 7.13], [0.12, 2.56, 7.15], [-2.18, 7.75, 8.62], [1.29, 3.99, 8.84], [0.19, 1.23, 9.25], [-3.28, 6.48, 9.46], [1.37, 2.65, 10.83], [-2.1, 7.91, 11.02], [-3.19, 5.16, 11.48], [0.28, 1.38, 11.67], [-2.01, 6.59, 13.04], [1.46, 2.81, 13.23], [-5.39, 4.57, 13.68], [-3.11, 5.31, 13.88], [-4.2, 6.01, 15.24], [-1.92, 6.75, 15.44], [1.54, 4.0, 15.89], [-5.31, 4.73, 16.07], [-1.84, 5.44, 17.42], [-4.14, 6.14, 17.62], [-0.67, 3.41, 18.0], [1.64, 4.15, 18.26], [-3.35, 3.87, 6.53], [-1.06, 4.51, 6.62], [-2.15, 1.82, 7.13], [-1.07, 7.07, 7.15], [-0.99, 3.25, 8.62], [-3.28, 3.99, 8.84], [-0.99, 5.74, 9.25], [-2.09, 1.97, 9.46], [-3.2, 2.65, 10.83], [-0.91, 3.4, 11.02], [1.37, 5.16, 11.48], [-0.91, 5.89, 11.67], [-0.82, 2.08, 13.04], [-3.1, 2.81, 13.23], [-0.82, 4.58, 13.68], [1.45, 5.31, 13.88], [0.37, 6.01, 15.26], [-0.73, 2.22, 15.44], [-3.02, 3.99, 15.89], [-0.74, 4.74, 16.06], [-0.65, 0.88, 17.46], [0.45, 6.15, 17.71], [-1.85, 7.94, 18.08], [-2.96, 4.12, 18.25], [2.83, 4.31, 29.37], [-2.99, 2.65, 29.37], [0.56, 4.77, 28.75], [-4.01, 4.79, 28.73], [-1.85, 6.76, 28.54], [-0.76, 2.14, 28.54], [1.55, 2.61, 28.02], [-1.7, 4.35, 28.01], [1.74, 5.22, 26.79], [-4.13, 3.5, 26.78], [-0.57, 5.63, 26.06], [0.65, 1.15, 26.06], [-3.06, 7.61, 25.86], [-1.87, 3.1, 25.85], [0.43, 3.54, 25.14], [-2.86, 5.21, 25.14], [0.63, 6.05, 24.05], [-5.21, 4.36, 24.05], [-1.65, 6.52, 23.35], [-0.44, 1.95, 23.36], [1.59, 3.94, 23.09], [-2.94, 3.95, 23.08], [-0.67, 4.4, 22.35], [-3.95, 6.07, 22.41], [-0.49, 6.97, 21.26], [-0.61, 0.77, 21.25], [-2.78, 7.46, 20.64], [-1.57, 2.86, 20.58], [0.45, 4.85, 20.28], [-3.96, 4.82, 20.3], [-1.74, 5.51, 19.49], [0.7, 2.43, 19.88]], "largest_force_eV_per_A": 0.079}, "run_times": ["structure search with the learned potential PET-MAD and D3 (80 atoms): 159 s on 16 vCPUs (Intel Xeon).", "r²SCAN+rVV10 relaxation of a slab in our DFT code, 3 runs (32 to 80 atoms): 50 to 73 s each on 16 vCPUs (AMD EPYC).", "r²SCAN+rVV10 single point of a slab in our DFT code, 3 runs (32 to 80 atoms): 17 to 79 s each on 16 vCPUs (AMD EPYC)."]}